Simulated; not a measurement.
{"formula": "Pd2Se3", "space_group": "C2/m", "property": "optical response and colour of a metal", "method": {"name": "r²SCAN", "program": "dft", "known_error": "In our tests on 21 metals, its reflectance near 633 nm missed the measured one by 4 percentage points in the median, but by 19 to 28 in copper, TiN and AuAl₂, and in an earlier test by 38 in VN."}, "notes": ["The spectrum is that of independent particles, without local fields or spin–orbit coupling. The free electrons' damping isn't calculated, but taken as 0.1 eV. The transitions between bands are smeared by 0.1 eV, and their lifetimes, which would smooth peaks and dips, are left out.", "A reflectance is a flat surface's at normal incidence, and the colour is that of its mirror reflection in daylight. They and ε are means over polarisations. The film is free-standing and has that mean ε, and the sunlight is AM1.5G. The sphere is far smaller than the wavelength, and a value for a range is a mean over photon energy.", "The lowest plasmon is taken as the first energy at which ε₁ rises through zero with an ε₂ under 2, or under 5 if that zero is sharp. The strongest peak of energy loss can lie far higher. Over 8 eV ε₁ often grazes zero, so the plasmon can be many eV wide, and another zero could have counted. Its energy hasn't been tested against measurement."], "values": {"unscreened_plasma_energy_of_free_electrons_eV": 2.78, "least_unscreened_plasma_energy_over_polarisations_eV": 2.47, "polarisation_of_plasmon_and_onset": "in the direction in which the crystal conducts best", "lowest_plasmon_eV": 19.8, "interband_onset_eV": null, "reflectance_percent": {"450 nm": 54, "550 nm": 60, "633 nm": 61, "650 nm": 61}, "permittivity_at_633_nm": {"ε1": -5.2, "ε2": 24}, "interband_ε2": {"0.5 eV": 52, "0.75 eV": 38, "1 eV": 36, "1.25 eV": 32, "1.5 eV": 29, "2 eV": 23, "3 eV": 12, "5 eV": 3.2}, "plasmonic_quality_−ε1/ε2_at_633_nm": 0.22, "colour_CIELAB": {"L*": 82, "a*": -1, "b*": 4, "C*": 4}, "sunlight_absorbed_by_an_opaque_piece_percent": 41, "daylight_through_a_10_nm_film_percent": 23, "width_of_hyperbolic_range_eV": 0.0, "absorption_of_a_small_sphere_in_water_um2_per_um3": {"400 to 700 nm": 18, "700 to 1350 nm": 4.2}, "mean_interband_ε2_from_800_to_2500_nm": 36}, "structure": {"cell": {"a": 14.983, "b": 3.851, "c": 7.394, "beta": 100.15}, "sites": [["Pd", "2a", 0, 0, 0], ["Pd", "2d", 0, 0.5, 0.5], ["Pd", "4i", 0.2466, 0, 0.7402], ["Se", "4i", 0.1753, 0, 0.0736], ["Se", "4i", 0.3331, 0, 0.4635], ["Se", "4i", 0.4556, 0, 0.176]], "relaxed_in": "r²SCAN", "starting_structure": "a calculated one from the Open Quantum Materials Database"}, "ground_state": {"method": "r²SCAN", "program": "dft", "energy_above_hull_meV_per_atom": 111, "magnetic_order": "none"}, "notes_on_the_results": {"notes": ["The free electrons' plasma energy is 2.78 eV (3.2 at 13° from a, 2.6 at 23° from c and 2.5 along b). The plasmon is given for light polarised in the direction in which the crystal conducts best. That polarisation's ε₁ first rises through zero at 0.93 eV, but with an ε₂ of 37 that is too damped to count as a plasmon. The lowest zero that is sharp, or has little loss, is the plasmon at 19.80 eV.", "For light polarised in the direction in which the crystal conducts best, the ε₂ of the transitions between bands is already over 1 at 0.3 eV, the lowest energy that is looked at, so no onset is given. A clear window, in which it stays under 1 just above the plasmon, is looked for only where the plasmon lies under 5 eV.", "At 633 nm, depending on the polarisation, the reflectance runs from 58 to 64%, a contrast of 5 points by the unrounded values.", "Between 0.5 and 5 eV, a small sphere of it in water absorbs with its most prominent peak at 4.76 eV, where its cross-section for each volume is 102 μm² per μm³ and ε is −2.4 + 3.7i for the polarisation that absorbs most. The sphere's plasmon needs ε₁ near −3.5 and a small ε₂.", "From 0.34 eV to 1.79 eV, ε₁ is negative for one polarisation and positive for another, and that is the widest of several such stretches. But to count as hyperbolic it has to be larger in size than ε₂ in both, and no such range is 0.05 eV wide. Within that stretch it comes nearest at 0.76 eV, where ε is −18 + 52i at 36° from a and 19 + 36i at 46° from c.", "The remaining notes are on the crystal's structure and ground state.", "Another structure of this formula, one from OQMD in space group Pmmn, lies 100 meV per atom below the crystal."]}, "run_times": {"this_property": ["r²SCAN single point with independent-particle optics (10 atoms, 288 k-points, 144-point k-mesh for the optics, 165 bands, k·p interpolation between the k-points): 84 s on 16 vCPUs (Intel Xeon)."]}}